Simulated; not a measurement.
{"property": "adsorption energy", "adsorbate": "HNMe2", "adsorbate_name": "dimethylamine", "adsorbate_formula": "C2H7N", "surface": "bare Ta(110)", "series": ["Adsorption of HNMe2 on the close-packed faces of bare metals, changing the metal"], "definition": "The energy of the slab with one adsorbate, less those of the relaxed clean slab and the free adsorbate, so that a negative one means binding. It has no zero-point, thermal or spin–orbit term.", "method": "Plane-wave PAW DFT, with a dipole correction and Gaussian smearing of 0.2 eV, extrapolated to none. r²SCAN+rVV10 relaxed the slabs at a cutoff of 570 eV with a shifted 3×3 mesh. rev-vdW-DF2 and vdW-DF2 each relaxed the lowest structure and its references again, with no search of its own (so a looser form may be lower in it) and with the slab scaled to its own lattice, at 510 eV (570 for vdW-DF2). The free adsorbate is in a box, at Γ with 0.01 eV of smearing, relaxed from a conformer that the learned potential OrbMol chose. The DFT code's cutoffs are the middle of a smooth edge, and its single points have its search for lower electronic states. The slab's runs have no spin.", "slab": "The slab was cut from the bulk crystal, with 4 atomic layers. The lowest 2 are held at the bulk's places. Its cell has 64 Ta, and one adsorbate on one side, which is 0.81 per nm².", "search": "The learned potential PET-MAD with D3 and another learned potential proposed poses from 240 starts and 48 further moves. DFT took a few steps in 10 trials, and went on to relax 5. The search was for the whole molecule, and didn't look for its reactions, whose products may lie much lower. Starts were put in contact, so a barrier may lie between the gas and a structure here.", "known_errors": "Against 16 measured energies of NH₃ and small organic molecules on Cu, Ag, Au and Pt, r²SCAN+rVV10 failed our check. It missed them by 0.22 eV on average (31% of their mean), always binding too strongly, and changes between like cases by 0.22 eV (42%). The other methods' errors in the energies were 11% in rev-vdW-DF2, 34% in vdW-DF2 and 55% in RPBE (4 cases). Against the RPA on its own structures, on Cu, Ru, Mo and TiN, r²SCAN+rVV10 bound molecules more strongly by 0.42 eV on average (44%, in 38 cases), and atoms and radicals by 0.45 eV (12%, in 17). rev-vdW-DF2 did so by 21% and 13%. In 70 random cases, two searches that were at least as thorough as this one differed by over 0.05 eV in five (by up to 1.2 eV, or about 50%), and in a sixth only one of them found a minimum with the molecule whole. So a lower structure is missed in a few per cent or more. In 25 cases, 1.3 to 2 times the area moved the energy by 0.02 eV on average (1%), and 0.19 at most. On ten metallic faces two more held layers moved CO's and O's energies by 0.06 eV on average (2%), and by 0.13 at most.", "adsorption_energy_eV": {"r²SCAN+rVV10": -1.44, "rev-vdW-DF2": -1.23, "vdW-DF2": -0.94}, "agreement": "The 3 functionals agree on the sign. They span 0.50 eV, or 35% of r²SCAN+rVV10's value.", "log10_of_the_desorption_rate_per_s": {"about": "Only an estimate, which takes the binding energy for the barrier. Its prefactor of 1e16 per second is assumed, and could be off by two or three powers of ten. Each 0.1 eV of error in the energy is about another, and r²SCAN+rVV10 mostly binds too strongly, so the true rate is probably higher, and may lie outside the range. A reaction may come first.", "150 °C": {"r²SCAN+rVV10": -1, "range_over_the_functionals": [-1, 5]}, "300 °C": {"r²SCAN+rVV10": 3, "range_over_the_functionals": [3, 8]}}, "in_r²SCAN+rVV10": {"geometry": {"about": "A bond here is a distance within 0.4 Å of the sum of two covalent radii, or 0.3 Å with H.", "binding": "Its N is bonded to 1 Ta of the surface.", "bonds_to_the_surface": {"adsorbate N (which had bonds to 2 C and 1 H) to surface Ta": {"ang": [2.31], "bond_index_ICOBI": [0.4]}}, "height_of_its_lowest_N_over_the_outermost_Ta_ang": 2.6, "its_most_changed_bonds_free_and_adsorbed_ang": {"C–N": [[1.452, 1.48], [1.452, 1.48]], "C–H": [[1.103, 1.09], [1.103, 1.09], [1.092, 1.095], [1.092, 1.095]], "N–H": [[1.012, 1.022]]}, "angles_free_and_adsorbed_deg": {"at its bonded N": [[109.4, 109.4, 112.1], [106.9, 107.4, 109.7]]}, "largest_move_in_the_slab_but_for_H_ang": {"Ta": 0.3}, "shortest_distance_to_its_periodic_images_ang": 7.22}, "parts_of_the_energy_eV": {"straining_the_slab": 0.29, "straining_the_adsorbate": 0.04, "joining_the_two_in_those_shapes": -1.77}, "rVV10's_term_within_the_whole_eV": -0.31, "bader_charges_e": {"net_on_the_adsorbate's_atoms": -0.02, "at_its_closest_bonds_before_and_after": {"adsorbate N (which had bonds to 2 C and 1 H)": [-1.03, -1.13], "surface Ta": [-0.13, 0.24]}}, "dipole_of_the_free_adsorbate_debye": 0.97, "work_function_clean_and_covered_eV": [4.98, 4.03], "d_band_centre_of_the_clean_site_from_the_fermi_level_eV": {"Ta": 1.24}, "other_relaxed_structures": [{"binding": "Its H is near enough to the surface's Ta for a long or partial bond.", "closest_bonds": ["adsorbate H (which had bonds to 1 C) to surface Ta, 2.36 Å"], "energy_from_the_same_zero_eV": -0.54}], "structure": {"about": "In Å, from the slab's nearest atom, with z along the outward normal.", "cell_ang": [[11.41, 0.0, 0.0], [-3.803, 10.757, 0.0], [0.0, 0.0, 28.0]], "adsorbate": ["C -1.20 -0.44 3.01", "N -0.01 0.11 2.31", "C 1.22 -0.33 3.00", "H -2.11 -0.03 2.57", "H -1.21 -1.53 2.88", "H -1.16 -0.20 4.07", "H -0.05 1.12 2.39", "H 2.08 0.19 2.57", "H 1.35 -1.40 2.86", "H 1.16 -0.10 4.07"], "nearest_atoms_of_the_slab": ["Ta 0.00 0.00 0.00", "Ta -2.85 0.01 -0.32", "Ta 2.85 0.01 -0.33", "Ta -0.95 2.70 -0.33", "Ta 0.95 -2.69 -0.32", "Ta -1.89 -2.68 -0.33", "Ta 1.89 2.69 -0.32", "Ta 3.83 -2.70 -0.30", "Ta -3.83 2.71 -0.29", "Ta -5.71 0.00 -0.30"]}}, "as_the_other_functionals_relaxed_it": {"rev-vdW-DF2": {"lattice_longer_by_percent": 0.2, "bond_from_its_N_to_Ta_ang": 2.34}, "vdW-DF2": {"lattice_longer_by_percent": 2.7, "bond_from_its_N_to_Ta_ang": 2.44}}, "orbital_levels_from_the_vacuum_eV": {"about": "An empty level within 1.2 eV of the vacuum is left out.", "r²SCAN+rVV10": {"free_adsorbate": {"highest_filled": -5.28}}}, "runs_below": "They are those on the slab with its adsorbate, and any that ran out of memory. The references' had like inputs, and are left out with their warnings. The first steps were stopped after six on purpose, which the DFT code can call a failure.", "run_times": ["relaxations with a learned potential, and not DFT (74 atoms): 19 s on one shared H100.", "search for poses with the learned potential PET-MAD-S 1.6.0 and D3 (74 atoms): 615 s on 16 vCPUs (AMD EPYC).", "run in the DFT code that needed more memory, 13 runs: 179 to 841 s each on 8 vCPUs (AMD EPYC, Intel Xeon).", "r²SCAN+rVV10 first steps from several poses in the DFT code, 3 runs (74 atoms): 1,413 to 2,484 s each on 16 vCPUs (AMD EPYC, Intel Xeon).", "r²SCAN+rVV10 relaxation, 4 runs (74 atoms): 963 to 4,108 s each on 16 vCPUs (AMD EPYC, Intel Xeon).", "r²SCAN+rVV10 single point, 2 runs (74 atoms): 542 to 1,117 s each on 16 vCPUs (AMD EPYC).", "rev-vdW-DF2 relaxation (74 atoms): 451 s on 16 vCPUs (AMD EPYC).", "rev-vdW-DF2 single point (74 atoms): 171 s on 16 vCPUs (AMD EPYC).", "vdW-DF2 relaxation (74 atoms): 1,484 s on 16 vCPUs (AMD EPYC).", "vdW-DF2 single point (74 atoms): 213 s on 16 vCPUs (AMD EPYC)."]}